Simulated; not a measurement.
{"formula": "SrAgScSe3", "space_group": "Pnma", "property": "orbital make-up of the electronic states", "method": {"name": "r²SCAN, with Löwdin's projections of the states", "program": "our DFT code", "known_error": "In our tests on 61 crystals, our DFT code and VASP agreed within 0.05 eV on a centre and 1 point on a share nine times in ten, but another choice of orbitals often changes a share by 10 to 60% of itself, and typically moves a centre by 0.1 eV, or by 0.3 for an early metal's d and 0.7 for a metal's p."}, "notes": ["Our DFT code projects the states on free atoms' orbitals, made orthogonal by Löwdin's method, and our own script averages over energy, so counts and shares are approximate.", "A shell's centre is the mean energy of the middle 80% of its filled states, over all its element's atoms, and its marks are the means around their 10% and 90% points. Its count includes its share of the bonds, so a formally empty shell has one too.", "Energies are from the valence-band top, and states are counted down to −12 eV, or −17 for Sc 3d and Se 4p. A shell may have gaps between its marks, so its centre is a mean and needn't be a level. Weight in a distant band can pull a mark far out, and the centre too.", "The shares of the highest filled and the lowest empty state are means over any states that are degenerate with them. Those within 0.3 eV can differ, since a flatter band nearby can outweigh that state.", "The rest of the states lies in shells that aren't named, such as most elements' outer s, or in no orbital, as between the atoms. Most metals' empty p shells aren't projected on, so their neighbours' counts and shares take in part of that weight.", "The empty d shell of Sr is projected on for the shares, and not for the counts.", "The d shells of Sr and Sc are wide enough to take in part of the neighbours' states, so their weight in the filled states can be too high.", "These states are calculated without spin–orbit coupling, which would split Se 4p.", "The remaining notes are on the crystal's structure and ground state.", "r²SCAN puts Cu's and Ag's filled d levels too high, so such a compound's gap is typically 0.6 to 1.1 eV too narrow, and can close."], "values": {"filled_shells": {"Ag 4d": {"electrons_per_atom": 9.8, "centre_eV": -4.25, "lower_mark_eV": -5.2, "upper_mark_eV": -2.2}, "Sc 3d": {"electrons_per_atom": 1.6, "centre_eV": null, "lower_mark_eV": null, "upper_mark_eV": -1.3}, "Se 4p": {"electrons_per_atom": 5.0, "centre_eV": -2.57, "lower_mark_eV": -4.5, "upper_mark_eV": -1.0}}, "shares_within_0.3_eV_of_the_valence_band_top_percent": {"Se 4p": 74, "Ag 4d": 17, "Sc 3d": 4, "Sr 4d": 3, "the rest": 1}, "shares_within_0.3_eV_of_the_conduction_band_bottom_percent": {"Sc 3d": 73, "Sr 4d": 14, "Se 4p": 6, "Ag 4d": 1, "the rest": 7}, "shares_of_the_highest_filled_state_percent": {"Se 4p": 81, "Ag 4d": 15, "Sc 3d": 2, "Sr 4d": 2, "the rest": 1}, "shares_of_the_lowest_empty_state_percent": {"Sc 3d": 69, "Sr 4d": 18, "Se 4p": 4, "Ag 4d": 1, "the rest": 7}}, "structure": {"cell": {"a": 13.66, "b": 4.068, "c": 10.499}, "sites": [["Ag", "4c", 0.0043, 0.25, 0.0917], ["Sr", "4c", 0.2692, 0.25, 0.5481], ["Sc", "4c", 0.4857, 0.25, 0.8328], ["Se", "4c", 0.1181, 0.25, 0.8651], ["Se", "4c", 0.1427, 0.25, 0.2622], ["Se", "4c", 0.4017, 0.25, 0.0657]], "relaxed_in": "r²SCAN", "starting_structure": "a calculated one from the Open Quantum Materials Database"}, "ground_state": {"method": "r²SCAN", "program": "our DFT code", "energy_above_hull_meV_per_atom": 16, "magnetic_order": "none"}, "notes_on_the_results": {"notes": ["Part of Sc 3d lies far down, among the s bands, which pull its lower mark down to −8.3 eV, and can pull its centre too, which comes out at −2.71 eV, so neither is given as a value."]}, "run_times": {"this_property": ["Our DFT code, r²SCAN single point with density of states, 2 runs (24 atoms, 54 k-points, 336-point k-mesh for the density of states): 3.1 to 3.2 min each on 16 vCPUs (Intel Xeon).", "Of these, the runs added for the analysis of the shells (methods run: r²SCAN) used 51 vCPU-minutes.", "Of these, the runs added for the analysis of the band edges (methods run: r²SCAN) used 50 vCPU-minutes.", "A calculation may also rest on runs that weren't added for it."]}}